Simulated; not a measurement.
{"formula": "Ba2CaCu2HgO6", "space_group": "P4/mmm", "property": "lattice thermal conductivity", "of": {"temperature_K": 300}, "method": {"name": "the phonons' Boltzmann equation with three-phonon, four-phonon and isotope scattering but none by spins, and wave-like tunnelling between branches, on forces from r²SCAN", "program": "The DFT code, phono3py 4.13 and FourPhonon 1.3, with our own scripts for the force constants", "known_error": "In our test of r²SCAN near 300 K on 44 crystals that are bonded in three dimensions, it lay typically 13% above single crystals' measured values and 50% above polycrystals', and one in ten was off by a factor of 2. None of those was a metal or a magnet, or held hydrogen."}, "notes": ["The crystal is taken as perfectly ordered, and any mixing of its elements on one kind of site, as in a solid solution, would usually lower the conductivity, and greatly if their masses differ widely.", "The conductivity is a mean over directions, for the perfect lattice as it is at 0 K, whether or not that survives to this temperature.", "The force constants were fitted to the forces in 40 randomly displaced supercells, with Born charges found by perturbation theory with PBEsol+U, on the crystal as relaxed in that, with a U of 7 eV on Cu.", "The forces are those of the antiferromagnetic state that was calculated, at 0 K. Heat that the spins carry is left out, and so is their scattering of phonons. That scattering would lower the lattice's part, above all where the spins are disordered. In our test at 300 K, MnF₂, MnO and MnTe, and NiO and Fe₂O₃ with a U, came out at 0.7 to 1.4 times their measured conductivities, but Cr₂O₃ at 3.4 times.", "The strongest bonds set the cubic forces' share, which says little of a loosely held atom.", "The carriers' medians are weighted by the heat that each mode carries, and that of the free path needn't be the product of the other two. These medians follow whichever modes still carry the heat, so more scattering can raise them.", "Branches are counted from the lowest at each wavevector.", "The phonons' mesh has 845 wavevectors, and a listed mode's share of the heat is that of all its equivalent wavevectors together. The modes nearest Γ also stand for the longer waves that the mesh misses, so their shares, and those of the lowest frequencies, depend on the mesh.", "Tunnelling between branches is in the conductivity, and is left out of the shares of the heat and of the medians.", "An element's sites are numbered in the order in which the structure lists them.", "The heat capacity and the diffusivity too are the vibrations' alone.", "Wavevectors q are in the reciprocal axes of the conventional cell.", "The values leave out spin–orbit coupling.", "The remaining notes are on the crystal's structure and ground state.", "r²SCAN can choose the wrong magnetic order, or give one to a crystal that really has none."], "caution": "Some of these results are doubtful; see the notes after them.", "values": {"conductivity_W_per_m_K": 3.4, "conductivity_by_axis_W_per_m_K": {"a": 3.9, "b": 3.9, "c": 2.4}, "isotopically_pure_conductivity_W_per_m_K": 3.4, "conductivity_in_100_nm_grains_W_per_m_K": 2.6, "conductivity_by_axis_within_one_100_nm_grain_W_per_m_K": {"a": 3.3, "b": 3.3, "c": 1.2}, "frequency_below_which_heat_is_carried_in_100_nm_grains_cm-1": {"50%": 113, "90%": 337}, "percent_of_heat_by_the_lowest_three_branches_in_100_nm_grains": 27, "lattice_thermal_diffusivity_mm2_per_s": 1.5, "isochoric_heat_capacity_MJ_per_m3_K": 2.23, "heat_carriers": {"median_free_path_nm": 8.1, "median_speed_km_per_s": 2.3, "median_lifetime_ps": 4.3, "percent_of_heat_capacity_that_carries_half_the_heat": 2.6}, "frequency_below_which_heat_is_carried_cm-1": {"50%": 66, "90%": 299}, "percent_of_heat_by_frequency_cm-1": {"0 to 50": 44, "50 to 100": 15, "100 to 150": 7, "150 to 200": 12, "200 to 250": 7, "250 to 300": 4, "300 to 350": 3, "350 to 400": 1, "400 to 450": 1, "450 to 500": 2, "over 500": 3}, "percent_of_heat_by_branch": {"1": 18, "2": 12, "3": 12, "4": 5, "5": 6, "6": 3, "7 to 36": 44}, "modes_that_carry_the_most_heat": [{"branch": 1, "at": "q = (1/13, 0, 1/5)", "equivalent_wavevectors": 8, "frequency_cm-1": 21, "speed_km_per_s": 2.6, "lifetime_ps": 71, "percent_of_heat": 5.2}, {"branch": 3, "at": "q = (0, 0, 1/5)", "equivalent_wavevectors": 2, "frequency_cm-1": 22, "speed_km_per_s": 4.3, "lifetime_ps": 100, "percent_of_heat": 4.5}, {"branch": 2, "at": "q = (1/13, 0, 1/5)", "equivalent_wavevectors": 8, "frequency_cm-1": 22, "speed_km_per_s": 2.7, "lifetime_ps": 36, "percent_of_heat": 2.8}, {"branch": 1, "at": "q = (1/13, 0, 0)", "equivalent_wavevectors": 4, "frequency_cm-1": 12, "speed_km_per_s": 2.0, "lifetime_ps": 98, "percent_of_heat": 2.6}, {"branch": 2, "at": "q = (1/13, 0, 0)", "equivalent_wavevectors": 4, "frequency_cm-1": 21, "speed_km_per_s": 2.7, "lifetime_ps": 42, "percent_of_heat": 2.1}, {"branch": 3, "at": "q = (1/13, 0, 1/5)", "equivalent_wavevectors": 8, "frequency_cm-1": 35, "speed_km_per_s": 3.4, "lifetime_ps": 16, "percent_of_heat": 2.0}, {"branch": 3, "at": "q = (1/13, 0, 0)", "equivalent_wavevectors": 4, "frequency_cm-1": 31, "speed_km_per_s": 3.4, "lifetime_ps": 23, "percent_of_heat": 1.8}, {"branch": 4, "at": "q = (1/13, 0, 2/5)", "equivalent_wavevectors": 8, "frequency_cm-1": 43, "speed_km_per_s": 4.2, "lifetime_ps": 14, "percent_of_heat": 1.8}], "heat_capacity_weighted_anharmonic_linewidth_percent_of_frequency": 3.5, "cubic_forces_at_classical_thermal_displacements_percent_of_harmonic": 22, "four_phonon_percent_of_heat_carrying_phonons_scattering": 10, "tunnelling_percent_of_conductivity": 9}, "structure": {"cell": {"a": 3.863, "c": 12.823}, "sites": [["Ba", "2g", 0, 0, 0.2706], ["Ca", "1a", 0, 0, 0], ["Cu", "2h", 0.5, 0.5, 0.1169], ["Hg", "1d", 0.5, 0.5, 0.5], ["O", "2h", 0.5, 0.5, 0.346], ["O", "4i", 0, 0.5, 0.1214]], "relaxed_in": "r²SCAN", "starting_structure": "a calculated one from the Materials Project"}, "ground_state": {"method": "r²SCAN", "program": "dft", "energy_above_hull_meV_per_atom": 0, "magnetic_order": "antiferromagnetic"}, "notes_on_the_results": {"notes": ["The conductivity would be 11% higher without four-phonon scattering, and 1% lower in the relaxation-time approximation.", "Our own correction for the longest sound waves, which phono3py's mesh samples poorly, gives 9% of the conductivity.", "The grains' walls are taken to scatter every phonon. The conductivity in grains includes 0.29 W/(m K) of tunnelling, which was calculated again with the walls' scattering added to the modes' widths. The values by axis within one grain include tunnelling.", "Tunnelling isn't calculated again for the mean values without four-phonon scattering and with one isotope of each element, but is held at 0.29 W/(m K).", "By the fitted force constants, the lowest optical mode at Γ is 48 cm⁻¹, moving the atoms mostly perpendicular to c, with 75% of its kinetic energy on Ba, 14% on O and 11% on Cu; and the lowest mode of the waves that double the cell, at Z, is 16 cm⁻¹, moving the atoms mostly perpendicular to c, with 50% of its kinetic energy on Ba, 25% on Cu and 18% on O (12% on O2). Under 40 cm⁻¹ the fit can be off by tens of cm⁻¹, and can hide a weak instability. A mode can be low because its atoms are heavy, so these shares needn't show which atom is held most loosely.", "In its harmonic spectrum, by frozen waves, a mode at Γ or on the zone's boundary is too soft, beside the calculation's noise, to be sure of its frequency or that it's real.", "The remaining notes are on the crystal's structure and ground state.", "Without a U, the gap in r²SCAN of a compound with moments on an open d shell can be several times too narrow."]}, "run_times": {"this_property": ["Drawing of randomly displaced supercells: 1 s on 4 vCPUs (AMD EPYC).", "r²SCAN single point, 44 runs (spin-polarised): from 62 s (72 atoms, 16 k-points) to 5.8 min (120 atoms, 3×3×3 k-mesh) on 16 vCPUs (AMD EPYC), summing to 1.9 h.", "PBEsol+U single point, 6 runs (24 atoms, spin-polarised): from 11 s (16 k-points, light settings) to 49 s (128 k-points) on 4 vCPUs (AMD EPYC), summing to 2.4 min.", "PBEsol+U search for the lowest filling of the orbitals, 2 runs (24 atoms, 8 k-points, spin-polarised, light settings): 13 s to 3.0 min each on 4 vCPUs (AMD EPYC).", "PBEsol+U relaxation (24 atoms, 64 k-points, spin-polarised, 5 steps): 21 s on 16 vCPUs (AMD EPYC).", "PBEsol+U single point with band energies, 3 runs (24 atoms, 100 k-points, spin-polarised): from 13 s (bands at 7 k-points) to 27 s (bands at 60 k-points) on 16 vCPUs (AMD EPYC), summing to 59 s.", "PBEsol+U DFPT permittivity and Born charges with their ground state (24 atoms, 64 k-points, 216-point k-mesh for the density and further k-points of its own for the field's response, spin-polarised): 80 s on 32 vCPUs (AMD EPYC).", "phono3py and FourPhonon, phonon Boltzmann transport with three-phonon scattering and randomly sampled four-phonon processes, after a fit of force constants to given forces (12 atoms, 845 three-phonon q-points): 3.6 min on 16 vCPUs (AMD EPYC).", "Together these used 33 vCPU-hours."]}}